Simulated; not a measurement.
{"formula": "Ti6Al2Ge", "space_group": "P-62m", "property": "magnetic moments under pressure", "method": {"name": "r²SCAN, from cells of slightly less and more volume with the shape and atoms relaxed, at 0 K", "program": "dft", "known_error": "In our tests of r²SCAN on three strongly magnetic metals, the net moment's fall with pressure was within 12% of the measured one in two of them, but three times too small in YFe₂, and in 29 crystals whose d ln m/d ln V was 1 or more, another meta-GGA found no magnetic order in half, and typically differed by a factor of two in the rest."}, "notes": ["The remaining notes are on the crystal's structure and ground state.", "r²SCAN can give a metal moments that are too large, or that the real one lacks, and can choose the wrong order."], "caution": "The crystal's structure or ground state is in some doubt; see the notes after the results.", "structure": {"cell": {"a": 7.289, "c": 3.28}, "sites": [["Ti", "3f", 0.2698, 0, 0], ["Ti", "3g", 0.6094, 0, 0.5], ["Al", "2c", "1/3", "2/3", 0], ["Ge", "1b", 0, 0, 0.5]], "relaxed_in": "r²SCAN", "starting_structure": "a calculated one from the Alexandria database"}, "values": {"log_moment_slope_with_log_volume": 4.46, "hydrostatic_bulk_modulus_GPa": 119}, "ground_state": {"method": "r²SCAN", "program": "dft", "energy_above_hull_meV_per_atom": 51, "magnetic_order": "antiferromagnetic"}, "notes_on_the_results": {"notes": ["With 2% less and more volume (steps of 0.02 in ln V), and the shape and atoms relaxed, in the same magnetic order, the pressure changes by +2.48 and −2.29 GPa, which is a bulk modulus of 119 GPa. Each 1% of volume changes a by 0.26% and c by 0.48%.", "The integral of the spin density's size, which is 0.31 μB per atom, changes by −8.96% when squeezed and by +8.87% when stretched, so d ln m/d ln V is 4.46.", "The remaining notes are on the crystal's structure and ground state.", "In its magnetic order, a distortion strains the crystal by up to 0.3%, which is averaged out in the structure that is given."]}, "run_times": {"this_property": ["r²SCAN relaxation in a fixed cell, 8 runs (18 atoms, 300 k-points, spin-polarised): from 72 s (1 step) to 7.0 min (5 steps) on 16 vCPUs (Intel Xeon), summing to 29 min."]}}